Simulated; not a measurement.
{"formula": "Li3PaI2Cl6", "space_group": "C2/m", "property": "refractive index and optical absorption", "method": {"name": "r²SCAN+rVV10 by independent particles, moved to HSE06's gap, without excitons, local fields, phonons or spin–orbit coupling", "program": "dft", "known_error": "In our tests on 54 crystals with direct gaps over 1.2 eV, it missed the refractive index measured below the gap by 3% on average, while Abbe numbers were about a quarter too high, and absorption near the edge was often only half the measured."}, "notes": ["The onsets share the error of HSE06's gap. In our three tests on gaps that end in an empty f level, HSE06 without spin–orbit coupling lay 0 to 1.1 eV above the measured optical gap.", "Coordinates of k are in the reciprocal axes of the conventional cell.", "The remaining notes are on the crystal's structure and ground state.", "Few compounds of Pa have been made, so a missing competing phase is likelier than usual.", "Where empty 5f levels set the gap, that in r²SCAN+rVV10 can be far narrower than a hybrid functional's, and we haven't tested it against measurement.", "With spin–orbit coupling a gap in r²SCAN+rVV10 is usually too narrow, so it needn't be nearer the real one than the gap without."], "caution": "Some of these results are doubtful; see the notes after them.", "values": {"refractive_index_at_long_wavelengths": 1.93, "electronic_permittivity": 3.74, "refractive_index_at_589_nm": 2.13, "refractive_index_at_589_nm_by_polarisation": {"at 12° from c": 2.05, "along b": 2.16, "at 11° from a": 2.18}, "birefringence_at_long_wavelengths": 0.036, "birefringence_at_589_nm": 0.123, "abbe_number": null, "onset_of_direct_absorption_at_1_per_μm_eV": 2.18, "onset_above_band_gap_eV": 0.03, "onset_of_direct_absorption_at_10_per_μm_eV": 2.54, "direct_absorption_at_589_nm_per_μm": 0, "efficiency_of_an_ideal_solar_cell_0.5_μm_thick_by_direct_absorption_percent": 17.6}, "structure": {"cell": {"a": 13.87, "b": 7.801, "c": 5.998, "beta": 90.53}, "sites": [["Li", "2a", 0, 0, 0], ["Li", "4f", 0.25, 0.25, 0.5], ["Pa", "2d", 0, 0.5, 0.5], ["I", "4i", 0.1723, 0, 0.229], ["Cl", "4i", 0.345, 0, 0.7298], ["Cl", "8j", 0.0764, 0.2679, 0.7459]], "relaxed_in": "r²SCAN+rVV10", "starting_structure": "a calculated one from the Alexandria database"}, "ground_state": {"method": "r²SCAN+rVV10", "program": "dft", "energy_above_hull_meV_per_atom": 66, "magnetic_order": "none"}, "notes_on_the_results": {"notes": ["Every transition is moved up by 1.08 eV, which makes the least direct gap 2.15 eV, as in HSE06. That is also its band gap.", "The transition across r²SCAN+rVV10's least direct gap, at the zone-boundary point k = (0, 0, 0.5), is forbidden or nearly so: its Kane energy 2|p|²/m is under 0.01 eV. No transition at that point up to 3.0 eV higher has a mean Kane energy of 1 eV.", "Some polarisation reaches 1 per μm at 2.18 eV, and at 2.49 eV all of them do, a spread of 0.32 eV. The first polarisation lies along b and the last at 16° from c, 90° apart. In between, the strongest absorption falls back to 1.5 per μm, at 2.36 eV.", "Up to 9 eV, the mean ε₂, smoothed by 0.1 eV, has 6 peaks, of which the lowest in energy and the most prominent are 1.0 at 2.6 eV, 2.3 at 3.0 eV, 1.8 at 5.0 eV and 5.5 at 8.2 eV.", "The mean index rises by 0.1711 from 656 to 486 nm, for an Abbe number of 6.6, which doesn't count, since the crystal absorbs at or near those wavelengths.", "Sunlight (AM1.5G) offers 11.6 mA/cm² above the band gap of 2.15 eV, of which a film 500 nm thick on a mirror, with no reflection at its front, absorbs 10.3. With only the radiative loss of a perfect absorber with that gap, a film's efficiency would be 17.6%. That is as uncertain as the absorption near the edge.", "The shift exceeds the gap that it corrects, so the strength of the absorption near the edge is uncertain. If p, d or f levels of Pa and I form a band edge, spin–orbit coupling mixes them, which can brighten a weak or forbidden transition, though not one that parity forbids, and can shrink the spread between polarisations. r²SCAN+rVV10 misplaces the f levels of Pa, so the transitions from or to them are unreliable.", "Spin–orbit coupling, which is left out, narrows the least direct gap by 0.36 eV, and may move the onsets by as much. The absorption at 589 nm could then be much stronger. A solar cell's efficiency could be far from this one."]}, "run_times": {"this_property": ["HSE06 single point with band energies (12 atoms, 48 k-points, bands at 3 k-points): 3.5 min on 16 vCPUs (Intel Xeon).", "r²SCAN+rVV10 single point with independent-particle optics (12 atoms, 48 k-points, 24-point k-mesh for the optics, 120 bands, k·p interpolation between the k-points): 90 s on 4 vCPUs (Intel Xeon).", "r²SCAN+rVV10 single point with independent-particle optics (12 atoms, 48 k-points, 1 k-point for the optics, 31 empty bands): 67 s on 4 vCPUs (Intel Xeon).", "Together these used 66 vCPU-minutes."]}}